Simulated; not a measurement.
{"formula": "Nb3Ge", "space_group": "Pm-3n", "property": "sound speeds, the Debye temperature, and rough estimates of the thermal conductivity", "method": {"name": "Christoffel's equation for sound, starting from the crystal as relaxed in SCAN", "program": "VASP 6.6.1", "run_in": "SCAN", "by_quantity": ["Debye temperature, longitudinal speed of sound, transverse speed of sound: SCAN, from the elastic constants"], "in_general": "The elastic constants, from strained cells in the ground state's own method, give the speeds and the Debye temperature. Cahill's model gives the conductivity of a glass, and Slack's formula a rough one for the crystal, with no scattering calculated and the anharmonicity guessed from Poisson's ratio. In our test on 51 measured crystals, with r²SCAN's elastic constants, Slack's was typically off by a factor of 2.6, either way. The ground state's own program gives the stresses. Our own scripts fit the elastic constants to them, and apply the published formulas."}, "values": {"longitudinal_sound_speed_of_a_polycrystal_in_km/s": 5.51, "shear_sound_speed_of_a_polycrystal_in_km/s": 2.59, "Debye_mean_of_the_sound_speeds_in_km/s": 2.92, "highest_sound_speed_in_any_direction_in_km/s": 5.55, "lowest_sound_speed_in_any_direction_in_km/s": 2.51, "acoustic_impedance_of_a_polycrystal_in_MRayl": 47.6, "Debye_temperature_from_the_elastic_constants_in_K": 339, "least_lattice_thermal_conductivity_at_300_K_by_Cahill's_model_in_W/(m_K)": 0.81, "lattice_thermal_conductivity_at_300_K_by_Slack's_formula_in_W/(m_K)": null}, "structure": {"cell": {"a": 5.132}, "sites": [["Nb", "6c", 0.25, 0, 0.5], ["Ge", "2a", 0, 0, 0]], "relaxed_in": "SCAN", "starting_structure": "a calculated one from the Materials Project"}, "notes_on_the_results": {"notes": ["Sound, from the elastic constants by VASP's SCAN: in a polycrystal 5.51 km/s lengthwise and 2.59 in shear, from a bulk modulus of 185 GPa, a shear modulus of 58.1 GPa and a density of 8.63 g/cm³. Its acoustic impedance is 47.6 MRayl.", "The three waves' speeds in km/s are 5.46, 2.65 and 2.65 along a. Over all directions they range from 2.51 to 5.55.", "Debye temperature: 339 K, from a mean speed of 2.92 km/s, which is over the single crystal's directions and weights the slowest waves most.", "Cahill's model gives 0.81 W/(m K) at 300 K for the conductivity that its lattice would have as a glass, which is roughly the least that it could have.", "In SCAN it is a metal, whose electrons carry and scatter heat, so Slack's estimate is left out."]}, "run_times": {"this_calculation": ["The learned potential PET-OMat, finite-difference Hessian to precondition DFT's relaxation, 2 runs (8 atoms): 10 s each on 4 vCPUs (AMD EPYC).", "VASP, SCAN relaxation in a fixed cell for the elastic constants, 2 runs (8 atoms, 13×13×13 k-mesh): 31 min (6 steps) and 41 min (7 steps) on 32 vCPUs (AMD EPYC).", "Together these used 39 vCPU-hours."]}}